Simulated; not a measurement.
{"formula": "LaZr9O20", "space_group": "P1", "property": "band gap", "method": {"name": "HSE06, without phonons or spin–orbit coupling", "program": "dft", "known_error": "We have no test on such magnets, and in our tests on 44 magnetic insulators of 3d metals HSE06 missed the measured gap by 0.7 eV on average."}, "notes": ["Whether the gap is direct is left open, since the calculated cell is nearly 5 copies of a smaller one, whose bands it folds together.", "The remaining notes are on the crystal's structure and ground state.", "r²SCAN can choose the wrong magnetic order, or give one to a crystal that really has none."], "caution": "The crystal's structure or ground state is in some doubt; see the notes after the results.", "values": {"band_gap_eV": 2.28, "gap_type": null, "least_direct_gap_eV": null, "sizes_of_the_largest_moments_within_atomic_spheres_μB": {"O": 0.68}}, "structure": {"cell": {"a": 6.37, "b": 7.333, "c": 8.423, "alpha": 75.22, "beta": 77.26, "gamma": 71.1}, "sites": [["La", "1a", -0.0041, -0.0086, -0.0029], ["Zr", "1a", 0.2005, 0.8082, 0.6003], ["Zr", "1a", 0.1944, 0.3029, 0.6003], ["Zr", "1a", 0.384, 0.0958, 0.2178], ["Zr", "1a", 0.4146, 0.6093, 0.2055], ["Zr", "1a", 0.5845, 0.9072, 0.803], ["Zr", "1a", 0.606, 0.4202, 0.7902], ["Zr", "1a", 0.8002, 0.2029, 0.3983], ["Zr", "1a", 0.7903, 0.6954, 0.4145], ["Zr", "1a", 0.9731, 0.4953, 0.0071], ["O", "1a", 0.0182, 0.2006, 0.1678], ["O", "1a", 0.1481, 0.6403, 0.09], ["O", "1a", 0.129, 0.5579, 0.4198], ["O", "1a", 0.1769, 0.128, 0.4403], ["O", "1a", 0.2384, 0.9768, 0.7468], ["O", "1a", 0.3134, 0.5098, 0.6865], ["O", "1a", 0.3391, 0.3474, 0.0029], ["O", "1a", 0.396, 0.9118, 0.0488], ["O", "1a", 0.4045, 0.7861, 0.3685], ["O", "1a", 0.5084, 0.3086, 0.2801], ["O", "1a", 0.5292, 0.1527, 0.5995], ["O", "1a", 0.5945, 0.7196, 0.6408], ["O", "1a", 0.6184, 0.5754, 0.9621], ["O", "1a", 0.6644, 0.1256, 0.8778], ["O", "1a", 0.7189, 0.9528, 0.2424], ["O", "1a", 0.766, 0.5404, 0.2378], ["O", "1a", 0.8101, 0.3799, 0.5539], ["O", "1a", 0.9124, 0.9064, 0.4982], ["O", "1a", 0.9235, 0.7651, 0.8281], ["O", "1a", 0.9777, 0.3369, 0.8248]], "relaxed_in": "r²SCAN", "starting_structure": "a calculated one from the Materials Project"}, "ground_state": {"method": "r²SCAN", "program": "dft", "energy_above_hull_meV_per_atom": 80, "band_gap_eV": 1.09, "magnetic_order": "ferromagnetic", "kind_of_order_is_decided_in_this_method": false}, "notes_on_the_results": {"notes": ["The remaining notes are on the crystal's structure and ground state.", "The crystal's relaxation moved far from the starting structure.", "Learned potentials relaxed some other structures of this formula and put them higher, and DFT didn't calculate them, so one may still be lower.", "The magnetic order is undecided, since the lowest states are too close to rank with confidence.", "The gap depends on the order: in r²SCAN and on the same k-points, another state, with opposed spins and no net moment, has a gap that is 0.07 eV wider."]}, "run_times": {"this_property": ["HSE06 single point with band energies (30 atoms, 24 k-points, bands at 7 k-points, spin-polarised): 2.4 min on 16 vCPUs (AMD EPYC)."]}}